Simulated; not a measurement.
{"material": "amorphous SiO₂/largely crystalline HfO₂ with an oxide layer of 50% Li and 50% U", "family": "dipole layers between amorphous silica and largely crystalline hafnia", "design": {"dopant": "Li", "codopant": "U", "share": 50}, "added_cations_1e14_per_cm2": {"Li": 3.63, "U": 3.63}, "method": "Learned potentials made this structure. NEP89 quenched the two films, and PET-MAD relaxed them, and then, with every mass set to 25 u, melted the middle of the stack at 5000 K, held it at 3200 K for 4.5 ps, cooled it to 1400 K in 9 ps and then to 100 K, and relaxed it. r²SCAN at 500 eV (PAW, Γ point, dipole correction) then relaxed it for up to 12 steps, towards 0.12 eV/Å. Atoms tagged 0 stayed where the potentials put them, and those tagged 2 moved as one body. The undoped stacks' and crystalline oxides' values were calculated beforehand in the DFT code, with the same PAW files. A threshold shift is the vacuum step of a blank, which is the same stack with a layer of HfO₂, less this stack's.", "check_against_measurements": "This method missed its check: for six elements, differences between mean shifts were 0.32 V off, where 0.25 was allowed and predicting no change gives 0.44. That supports a large change's direction, and not its size. The other quantities are unchecked. No measured shift was compared for Li. No measured shift was compared for U.", "limits": "There is no silicon channel, gate metal or fixed charge, and the layer was put at the interface by hand. The potentials have no explicit long-range electrostatics. PET-MAD's energies favour large dipoles more than r²SCAN's do, so it probably exaggerates differences between layers. The slab's free faces can set its gap. The melt's height is fixed by an assumed volume for each oxide, which the added thickness mostly repeats.", "note": "This is one small glass. Its step scatters from glass to glass by 0.6 to 1.2 V, depending on the layer, so only the mean of many is a prediction. A state's shares are as the DFT code divides it among the atoms, and another division would give other shares.", "zero_of_the_shifts": "The blank only adds HfO₂ to HfO₂, which should shift nothing, yet its vacuum step lies 0.26 ± 0.05 V from that of the stack with no layer, for an unknown cause. So the zero of these shifts is unsure by about that much, and those from the blank were mostly more negative than the measured ones.", "threshold_shift_of_all_cells_V": {"mean": -0.603, "standard_error": 0.077, "cells": 122, "mean_from_the_stack_with_no_layer": -0.338}, "r2SCAN": {"vacuum_step_hafnia_less_silica_eV": -2.07, "slab_gap_eV": 1.504, "highest_filled_state_shares": {"O": 0.95, "Si": 0.03, "Hf": 0.0, "Li": 0.0, "U": 0.02}, "lowest_empty_state_shares": {"O": 0.11, "Si": 0.0, "Hf": 0.01, "Li": 0.0, "U": 0.87}, "threshold_shift_V": 0.569, "largest_force_left_eV_per_angstrom": 0.685, "dopants": {"Li": {"effective_coordination_number": 2.98, "oxygen_bond_angstrom": 2.002, "share_of_its_oxygens_on_Si": 0.54, "share_of_its_oxygens_on_Hf": 0.38}, "U": {"effective_coordination_number": 4.62, "oxygen_bond_angstrom": 2.022, "share_of_its_oxygens_on_Si": 0.24, "share_of_its_oxygens_on_Hf": 0.62}}, "Si_O_Si_bridges": 44, "oxygens_on_one_Si": 9, "O_O_bonds": 0}, "structure_from_the_learned_potentials": {"cell_angstrom": [10.5, 10.5, 29.0], "elements": "O Si O O O O Si O O O Si O O O Si O O Si O Si O Si O O O Si O Si Si O Si Si O O O O Si O O O O O Si O O O O O Si Si Si Si O O O O O O O O Si O O Si Si Si O O Si O Si O O Hf O Hf Hf Hf Hf O Hf O Hf Hf O O Hf O Hf O Hf O Hf O O Hf O O O Hf O Hf O O O O O O O O O O Hf O O O O O O O O O O O Hf Hf Hf O Hf O O Hf O O O O Hf O Hf O Hf O O O Li O O U O O O U O O U U Li O Li O O O O O O Li", "tags": "0101000010011010010001010111010000100011110111101101010110111110100100111122112212211212121122221111122122211221212221111222122111121211122221211111111111111111111111", "positions_angstrom": [[2.121, 7.28, 5.286], [6.44, 9.314, 9.899], [10.264, 1.556, 8.021], [6.026, 10.053, 18.037], [2.691, 8.242, 7.775], [8.355, 8.876, 6.84], [4.831, 10.38, 6.169], [0.05, 10.174, 6.06], [1.138, 1.486, 16.51], [6.27, 8.581, 8.408], [0.687, 0.964, 6.797], [3.081, 2.945, 12.027], [1.404, 2.435, 9.951], [10.127, 7.461, 5.657], [1.58, 6.372, 11.335], [0.096, 8.623, 8.073], [5.405, 4.219, 6.436], [5.969, 7.045, 11.941], [1.073, 3.748, 7.625], [0.381, 2.865, 8.78], [3.674, 9.359, 5.591], [8.677, 4.318, 10.447], [3.021, 3.514, 5.762], [5.607, 8.391, 10.994], [0.8, 4.905, 5.302], [8.432, 6.881, 15.28], [7.353, 4.456, 9.566], [8.47, 9.966, 14.827], [0.868, 6.426, 5.869], [9.086, 6.284, 13.936], [1.425, 3.586, 6.05], [3.498, 0.993, 8.392], [4.831, 1.484, 5.695], [4.603, 10.494, 7.762], [9.574, 0.698, 11.761], [6.742, 6.724, 6.678], [9.913, 8.779, 6.61], [4.023, 2.496, 7.994], [3.601, 0.979, 9.995], [5.309, 3.086, 10.309], [0.433, 2.995, 12.32], [8.448, 3.131, 11.53], [6.857, 8.356, 6.922], [5.588, 5.627, 11.212], [0.388, 6.426, 12.428], [9.783, 3.831, 9.402], [6.041, 0.401, 9.957], [1.055, 6.288, 7.488], [5.803, 4.623, 9.946], [9.196, 6.863, 12.33], [1.317, 7.613, 8.378], [8.744, 9.795, 11.902], [0.813, 2.128, 5.647], [1.467, 6.016, 15.941], [2.126, 0.716, 7.54], [5.117, 1.15, 12.244], [4.294, 6.023, 16.134], [6.137, 9.443, 5.926], [9.05, 5.719, 11.114], [1.434, 7.28, 9.967], [5.028, 1.492, 10.661], [1.738, 4.838, 10.837], [3.599, 2.669, 16.148], [5.452, 5.758, 7.049], [9.473, 2.214, 12.388], [3.242, 7.932, 6.258], [4.287, 6.706, 6.442], [7.947, 9.44, 10.528], [4.372, 2.923, 6.451], [5.309, 5.519, 8.655], [1.701, 3.29, 11.31], [4.882, 0.499, 15.557], [2.806, 8.392, 14.7], [7.867, 5.88, 17.913], [2.608, 3.437, 21.693], [4.358, 4.851, 22.179], [1.997, 3.944, 16.021], [9.602, 3.338, 19.412], [4.357, 10.098, 22.193], [6.112, 5.963, 21.899], [4.488, 6.02, 18.245], [9.606, 3.433, 21.697], [0.857, 4.848, 22.179], [2.695, 8.572, 19.567], [0.884, 7.293, 19.77], [2.607, 0.711, 21.897], [9.714, 8.803, 19.602], [4.356, 8.724, 23.664], [7.717, 0.785, 18.15], [7.854, 3.476, 23.652], [9.78, 1.879, 15.694], [9.536, 10.426, 18.325], [9.608, 2.182, 23.281], [2.607, 8.685, 21.709], [4.354, 3.479, 23.65], [0.859, 10.097, 22.193], [6.099, 2.115, 17.902], [7.863, 2.089, 19.762], [4.339, 7.33, 19.844], [2.424, 3.432, 19.61], [7.942, 0.53, 15.976], [7.86, 4.849, 22.182], [0.857, 6.283, 23.71], [7.785, 9.73, 20.012], [4.358, 1.04, 23.709], [6.105, 3.439, 21.695], [6.105, 8.686, 21.709], [0.798, 4.506, 20.124], [0.845, 2.115, 19.247], [0.858, 1.039, 23.711], [0.86, 3.477, 23.65], [2.886, 4.521, 14.29], [2.608, 7.43, 23.288], [6.1, 4.682, 17.947], [7.863, 6.283, 23.713], [9.607, 0.706, 21.901], [6.11, 0.711, 21.899], [9.423, 6.794, 16.576], [2.635, 1.117, 13.952], [7.822, 4.652, 19.903], [0.54, 8.64, 17.75], [9.609, 5.961, 21.895], [9.606, 8.682, 21.708], [4.358, 6.284, 23.708], [6.243, 3.398, 19.509], [7.856, 10.096, 22.195], [6.108, 2.187, 23.28], [5.18, 7.124, 13.364], [0.996, 0.375, 18.133], [1.019, 9.911, 20.077], [3.649, 1.896, 18.886], [2.608, 2.187, 23.278], [2.814, 9.99, 17.952], [2.606, 5.963, 21.894], [9.735, 4.868, 18.106], [6.211, 7.183, 18.247], [5.96, 8.716, 19.575], [7.858, 1.038, 23.714], [9.609, 7.429, 23.288], [0.858, 8.724, 23.664], [6.11, 7.432, 23.29], [4.349, 4.475, 19.914], [7.853, 8.723, 23.666], [7.282, 5.93, 15.896], [5.83, 4.807, 15.634], [10.046, 10.377, 14.848], [7.524, 7.215, 12.267], [4.372, 0.975, 17.29], [8.974, 2.238, 13.899], [7.803, 10.095, 13.276], [8.045, 8.448, 15.191], [0.747, 6.59, 17.8], [8.728, 7.262, 19.049], [4.331, 9.833, 20.112], [3.308, 6.636, 14.353], [4.024, 2.293, 13.847], [1.424, 10.037, 14.494], [0.201, 3.651, 15.342], [5.864, 10.029, 12.936], [2.752, 7.206, 17.986], [9.032, 2.386, 17.534], [5.429, 3.422, 14.084], [2.41, 4.575, 17.95], [9.648, 8.493, 12.218], [2.833, 6.789, 12.281], [10.458, 4.877, 13.853]]}, "structure_after_r2SCAN": {"cell_angstrom": [10.5, 10.5, 29.0], "elements": "O Si O O O O Si O O O Si O O O Si O O Si O Si O Si O O O Si O Si Si O Si Si O O O O Si O O O O O Si O O O O O Si Si Si Si O O O O O O O O Si O O Si Si Si O O Si O Si O O Hf O Hf Hf Hf Hf O Hf O Hf Hf O O Hf O Hf O Hf O Hf O O Hf O O O Hf O Hf O O O O O O O O O O Hf O O O O O O O O O O O Hf Hf Hf O Hf O O Hf O O O O Hf O Hf O Hf O O O Li O O U O O O U O O U U Li O Li O O O O O O Li", "tags": "0101000010011010010001010111010000100011110111101101010110111110100100111122112212211212121122221111122122211221212221111222122111121211122221211111111111111111111111", "positions_angstrom": [[2.121, 7.28, 5.286], [6.496, 9.333, 9.855], [10.264, 1.556, 8.021], [6.05, 10.075, 17.764], [2.691, 8.242, 7.775], [8.355, 8.876, 6.84], [4.831, 10.38, 6.169], [0.05, 10.174, 6.06], [1.046, 1.639, 16.198], [6.27, 8.581, 8.408], [0.687, 0.964, 6.797], [3.091, 2.931, 11.934], [1.392, 2.365, 9.927], [10.127, 7.461, 5.657], [1.612, 6.313, 11.245], [0.096, 8.623, 8.073], [5.405, 4.219, 6.436], [6.057, 7.066, 11.911], [1.073, 3.748, 7.625], [0.381, 2.865, 8.78], [3.674, 9.359, 5.591], [8.704, 4.318, 10.401], [3.021, 3.514, 5.762], [5.699, 8.457, 11.028], [0.8, 4.905, 5.302], [8.419, 6.972, 15.232], [7.409, 4.596, 9.519], [8.424, 9.995, 14.644], [0.868, 6.426, 5.869], [9.228, 6.422, 13.954], [1.425, 3.586, 6.05], [3.498, 0.993, 8.392], [4.831, 1.484, 5.695], [4.603, 10.494, 7.762], [9.671, 0.654, 11.615], [6.742, 6.724, 6.678], [9.913, 8.779, 6.61], [4.023, 2.496, 7.994], [3.658, 0.979, 9.991], [5.399, 3.106, 10.268], [0.398, 2.985, 12.247], [8.415, 3.007, 11.307], [6.857, 8.356, 6.922], [5.659, 5.655, 11.194], [0.52, 6.456, 12.426], [9.828, 3.897, 9.359], [6.122, 0.42, 9.932], [1.055, 6.288, 7.488], [5.856, 4.653, 9.922], [9.291, 6.878, 12.322], [1.317, 7.613, 8.378], [8.816, 9.769, 11.754], [0.813, 2.128, 5.647], [1.341, 6.008, 15.702], [2.126, 0.716, 7.54], [5.167, 1.168, 12.191], [4.254, 5.994, 15.822], [6.137, 9.443, 5.926], [9.145, 5.601, 11.249], [1.43, 7.284, 9.958], [5.095, 1.516, 10.609], [1.69, 4.787, 10.741], [3.521, 2.534, 16.158], [5.452, 5.758, 7.049], [9.457, 2.168, 12.206], [3.242, 7.932, 6.258], [4.287, 6.706, 6.442], [8.04, 9.398, 10.381], [4.372, 2.923, 6.451], [5.309, 5.519, 8.655], [1.691, 3.252, 11.252], [4.854, 0.53, 15.331], [2.628, 8.254, 14.408], [7.725, 5.956, 17.843], [2.564, 3.51, 21.352], [4.314, 4.924, 21.838], [1.813, 3.737, 15.851], [9.541, 3.456, 19.144], [4.314, 10.172, 21.852], [6.068, 6.036, 21.558], [4.385, 6.048, 18.005], [9.563, 3.506, 21.356], [0.814, 4.922, 21.838], [2.713, 8.717, 19.242], [0.618, 7.21, 19.383], [2.564, 0.784, 21.556], [9.603, 8.77, 19.27], [4.313, 8.798, 23.324], [7.746, 0.81, 17.973], [7.81, 3.549, 23.311], [9.642, 1.922, 15.449], [9.468, 10.292, 17.9], [9.565, 2.256, 22.94], [2.563, 8.758, 21.368], [4.31, 3.552, 23.309], [0.815, 10.17, 21.852], [6.216, 2.146, 17.4], [7.729, 2.167, 19.493], [4.31, 7.395, 19.58], [2.451, 3.428, 19.317], [7.885, 0.592, 15.745], [7.816, 4.922, 21.842], [0.814, 6.356, 23.369], [7.768, 9.964, 19.719], [4.314, 1.113, 23.368], [6.061, 3.512, 21.354], [6.062, 8.76, 21.368], [0.802, 4.504, 19.799], [0.946, 2.114, 18.912], [0.815, 1.112, 23.37], [0.817, 3.551, 23.309], [2.721, 4.322, 14.212], [2.564, 7.503, 22.948], [5.997, 4.69, 17.7], [7.82, 6.356, 23.372], [9.564, 0.779, 21.561], [6.066, 0.784, 21.558], [9.309, 7.092, 16.628], [2.565, 1.087, 13.812], [7.742, 4.675, 19.607], [0.68, 8.706, 17.493], [9.565, 6.034, 21.554], [9.562, 8.756, 21.367], [4.314, 6.357, 23.368], [6.023, 3.315, 19.176], [7.813, 10.17, 21.854], [6.064, 2.26, 22.939], [5.233, 7.13, 13.322], [0.878, 0.409, 17.773], [0.929, 9.918, 19.739], [4.206, 2.189, 18.935], [2.565, 2.261, 22.938], [2.79, 10.235, 17.699], [2.563, 6.036, 21.553], [9.625, 5.02, 17.923], [5.983, 7.238, 17.753], [6.057, 8.626, 19.246], [7.814, 1.111, 23.374], [9.566, 7.502, 22.948], [0.814, 8.798, 23.324], [6.066, 7.505, 22.949], [4.266, 4.665, 19.657], [7.809, 8.796, 23.325], [7.351, 5.894, 15.759], [5.899, 4.751, 15.493], [10.014, 10.378, 14.683], [7.613, 7.208, 12.232], [4.515, 0.986, 17.15], [8.846, 2.192, 13.671], [7.818, 10.079, 13.074], [7.933, 8.505, 15.045], [0.799, 6.606, 17.471], [7.999, 7.516, 19.155], [4.357, 9.863, 19.728], [3.324, 6.533, 14.121], [3.991, 2.236, 13.762], [1.357, 9.913, 14.098], [-0.028, 3.741, 15.189], [5.878, 9.98, 12.714], [2.787, 7.33, 17.682], [9.109, 2.368, 17.392], [5.366, 3.41, 14.042], [2.387, 4.607, 17.652], [9.735, 8.488, 12.109], [2.987, 6.618, 12.081], [10.464, 4.905, 13.699]]}, "run_times": ["melt and quench of 2 cells with the learned potential PET-MAD, 64 runs (166 atoms): 2,204 to 5,526 s each on 4 vCPUs (AMD EPYC, Intel Xeon).", "r²SCAN relaxation, 127 runs (166 atoms): 460 to 5,782 s each on 16 vCPUs (AMD EPYC, Intel Xeon).", "HSE06 single point, 4 runs (166 atoms): 668 to 1,312 s each on 16 vCPUs (AMD EPYC, Intel Xeon)."]}